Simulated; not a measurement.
{"formula": "BaCuAl2", "space_group": "R-3m", "property": "plasma frequency and Fermi velocity", "method": {"name": "r²SCAN", "program": "The DFT code and BoltzTraP2 26.3.1", "known_error": "In our tests on 28 metals, its plasma frequencies missed the measured ones by 13% in the median and were mostly too high, most of all in the magnets Fe and FeSn, at 1.7 and 2.6 times the measured."}, "notes": ["BoltzTraP2 interpolated the bands from 4336 irreducible k-points. The sums over the Fermi surface are at 300 K, without spin–orbit coupling. The plasma frequency is Drude's, unscreened. All electrons are taken to have one mean free path λ, which isn't calculated. Correlations that make electrons heavier are left out.", "These are the figures of the magnetic order that is given, and can change much with that order."], "caution": "The crystal's structure or ground state is in some doubt; see the notes after the results.", "structure": {"cell": {"a": 4.284, "c": 18.739}, "sites": [["Ba", "3a", 0, 0, 0], ["Cu", "3b", 0, 0, 0.5], ["Al", "6c", 0, 0, 0.1955]], "relaxed_in": "r²SCAN", "starting_structure": "a calculated one from the Alexandria database"}, "values": {"plasma_frequency_eV": 4.32, "rms_fermi_velocity_1e5_m_per_s": 6.17, "resistivity_times_mean_free_path_1e-16_ohm_m2": 18.1, "lowest_plasma_frequency_eV": 3.09, "highest_plasma_frequency_eV": 4.82, "resistivity_times_mean_free_path_along_best_axis_1e-16_ohm_m2": 15.6, "resistivity_times_mean_free_path_along_worst_axis_1e-16_ohm_m2": 26.5, "spin_polarisation_of_current_percent": -8}, "ground_state": {"method": "r²SCAN", "program": "dft", "energy_above_hull_meV_per_atom": 70, "magnetic_order": "ferromagnetic", "kind_of_order_is_decided_in_this_method": false}, "notes_on_the_results": {"notes": ["The plasma frequency is 4.82 eV in the ab plane and 3.09 along c, with a root mean square of 4.32.", "The resistivity times λ is 15.6 × 10⁻¹⁶ Ω m² in the ab plane and 26.5 along c, with a harmonic mean of 18.1.", "The mean plasma frequency is 2.93 eV for the majority spin and 3.18 eV for the minority spin, which add in squares. In these sums the two spins have 0.22 and 0.25 states per eV and atom, with root-mean-square velocities of 6.11 and 6.22 × 10⁵ m/s. With one relaxation time, the current's spin polarisation is 8%, in favour of the minority spin.", "The remaining notes are on the crystal's structure and ground state.", "The crystal lies 70 meV per atom above another structure of this formula, one built by analogy with a form of MgCuAl₂, in space group Cmcm.", "DFT often gives a metal weak moments that the real one lacks, so this one's may not be real."]}, "run_times": {"this_property": ["r²SCAN single point with band energies, 11 runs (4 atoms, 2,560 k-points, spin-polarised): from 15 s (bands at 98 k-points) to 35 s (bands at 320 k-points) on 16 vCPUs (Intel Xeon), summing to 5.0 min.", "BoltzTraP2, band interpolation and Boltzmann transport, 4 runs (4 atoms, 8 bands): from 12 s (98 irreducible k-points) to 23 s (1,500 irreducible k-points) on 4 vCPUs (AMD EPYC), summing to 63 s.", "BoltzTraP2, band interpolation and Boltzmann transport (4 atoms, 8 bands, 4,336 irreducible k-points): 89 s on 32 vCPUs (AMD EPYC).", "Together these used 2.2 vCPU-hours."]}}